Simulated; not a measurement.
{"material": "amorphous SiO₂/largely crystalline HfO₂ with an oxide layer of 50% Ga and 50% Mo", "family": "dipole layers between amorphous silica and largely crystalline hafnia", "design": {"dopant": "Ga", "codopant": "Mo", "share": 50}, "added_cations_1e14_per_cm2": {"Ga": 3.63, "Mo": 3.63}, "method": "Learned potentials made this structure. NEP89 quenched the two films, and PET-MAD relaxed them, and then, with every mass set to 25 u, melted the middle of the stack at 5000 K, held it at 3200 K for 4.5 ps, cooled it to 1400 K in 9 ps and then to 100 K, and relaxed it. r²SCAN in our DFT code at 500 eV (PAW, Γ point, dipole correction) then relaxed it for up to 12 steps, towards 0.12 eV/Å. Atoms tagged 0 stayed where the potentials put them, and those tagged 2 moved as one body. The undoped stacks' and crystalline oxides' values were calculated beforehand in our DFT code, with the same PAW files. A threshold shift is the vacuum step of a blank, which is the same stack with a layer of HfO₂, less this stack's. Each film's order is measured by the strongest Bragg peak of its outermost 12 cations, which is 1 in a perfect crystal. With only that many atoms, even a glass has a sizeable peak by chance. They are mostly atoms that are held during the melt, so either film can be less ordered nearer the layer. A cell counts only if a chain of bonds to oxygen joins the silica to the hafnia. By our own rule, a bond is within 1.25 times the sum of two covalent radii, or 3.1 Å for Ag, Cd, Hg, Tl, Pb, Bi and Po. This test wasn't applied to the blank's cells, or to those of the check against measurements.", "check_against_measurements": {"summary": "This method missed its check against measured shifts twice. At first, against the stack with no layer, only three of La, Al, Y, Mg and Sc had the right sign, where four were asked. The blank was brought in after that, and Ti, Ta, Sr and three lanthanides were tried, the last with Y standing in for them in the melt. Differences between layers were then 0.32 V off (root mean square), where 0.25 was allowed and predicting no change gives 0.44. Against the blank, ten of the 11 shifts were too negative, and two of the three measured as positive weren't reproduced. The most negative shift was about twice the largest reported for it, and for the four new elements with negative measured shifts, differences were no better than predicting none. So the check supports a large change's direction, and not its size. Most measured doses are unknown, and two values are inferred from abstracts. The other elements, and the gap, thickness and energy, are unchecked.", "properties": {"threshold shift": {"bar": "missed, with differences between layers 0.32 V off, where 0.25 was allowed and predicting no change gives 0.44, and two of three measured positive shifts not reproduced", "least_change_taken_as_resolved": "0.75 V"}}}, "limits": "There is no silicon channel, gate metal or fixed charge, and the layer was put at the interface by hand. The potentials have no explicit long-range electrostatics. PET-MAD's energies favour large dipoles more than r²SCAN's do, so it probably exaggerates differences between layers. The slab's free faces can set its gap. The melt's height is fixed by an assumed volume for each oxide, which the added thickness mostly repeats.", "zero_of_the_shifts": "The blank only adds HfO₂ to HfO₂, which should shift nothing, yet its vacuum step lies 0.26 ± 0.05 V from that of the stack with no layer, for an unknown cause. So the zero of these shifts is unsure by about that much, and those from the blank were mostly more negative than the measured ones. This layer's mean shift is negative from the blank and positive from the stack with no layer, so the calculation doesn't show which way it moves a threshold.", "cells": 119, "threshold_shift_V": {"mean": -0.04, "standard_error": 0.079}, "added_thickness_angstrom": {"mean": 3.316, "standard_error": 0.024}, "slab_gap_r2SCAN_plus_HSE06_opening_eV": {"mean": 3.421, "standard_error": 0.049}, "energy_per_cation_from_crystalline_oxide_eV": {"mean": 0.083, "standard_error": 0.034}, "single_cells_shifts_V": [-0.15, -1.03, 0.44, 1.38, -0.47, -0.05, 0.2, -0.74, 0.68, 0.31, 1.24, -0.37, -0.28, 0.4, -1.49, -0.22, 0.35, -0.42, -0.75, -0.86, 0.71, 0.9, 1.62, 0.7, -1.58, -1.19, -0.17, -0.14, -0.56, -0.21, -1.16, -1.04, -0.29, 0.13, 0.96, 0.91, -0.4, 0.97, -0.9, 0.59, -0.57, -0.63, -0.6, -0.17, 0.08, 0.5, -0.27, -0.07, -0.8, 0.92, 0.27, -2.0, -1.52, 0.67, 0.44, -0.69, -1.42, 0.44, -1.38, 0.23, -0.02, 0.47, 0.25, 0.31, -0.32, -0.52, 0.78, 2.22, 1.72, -0.07, -1.58, 0.04, -0.04, -0.03, -0.51, -0.75, 0.26, -0.59, -0.62, -0.95, -2.98, -0.03, 0.12, -0.96, -0.03, 0.93, -0.67, 1.68, 0.44, 1.02, -0.38, -0.18, -0.08, -1.78, -0.75, -0.33, 1.61, 0.59, 0.09, -0.83, 0.47, 0.57, -0.77, 0.23, 0.51, 0.98, 0.14, 1.97, 0.47, 0.46, 0.37, -0.07, -0.34, 0.86, -0.56, -0.77, 0.23, 1.08, 0.43], "report": "Means over 119 cells, each ± its standard error. Learned potentials melted, quenched and relaxed them, and r²SCAN relaxed their middles further.\nLeft out: 9 because no chain of bonds joined the silica to the hafnia.\nThreshold shift from the blank: −0.04 ± 0.08 V. Single cells scatter by 0.86 V, with quartiles of −0.60, −0.04 and +0.47 V.\nThat is a dipole of −0.01 ± 0.03 D for each added cation, counted positive where the hafnia's side is positive.\nFrom the stack with no layer, the shift would be +0.21 ± 0.08 V. The check against measurements didn't settle which zero is better. The two zeros give opposite signs here.\nFormal ionic charges on the same atoms, with no electronic screening, would give +0.46 ± 0.34 V from the blank.\nIn 2 of the cells, HSE06 at fixed atoms moves the shift by −0.04 ± 0.02 V. That isn't included.\nNo measured shift was compared for Ga.\nNo measured shift was compared for Mo.\nGa: effective coordination number 4.0, with Ga–O bonds of 1.86 Å. Of its oxygens, 31% also bind Si and 47% Hf. Its depths have a standard deviation of 2.3 Å.\nMo: effective coordination number 4.1, with Mo–O bonds of 1.79 Å. Of its oxygens, 14% also bind Si and 48% Hf. Its depths have a standard deviation of 1.5 Å.\nAgainst the stack with no layer, Si–O–Si bridges change by +0.0 ± 0.2 a cell, and oxygens on just one Si by −0.0 ± 0.4. Against the blank, whose HfO₂ itself opens about two bridges, they change by +2.1 ± 0.2 and −4.0 ± 0.4.\nIn 15 of the 119 cells in the mean, cutting 3 bonds or fewer would part the two films. The other 104 have a mean shift of −0.08 ± 0.08 V.\nThe outermost cations' strongest Bragg peak has a median of 1.00 in the hafnia and 0.58 in the silica.\nThickness added to the stack with no layer: +3.32 ± 0.02 Å. The melt was held 3.11 Å taller, by an assumed 42.9 Å³ for each added cation with its oxygen, so this thickness mostly repeats an input.\nGap of the whole slab: 3.42 ± 0.05 eV, against 5.10 in the blank. It is r²SCAN's mean of 2.34 eV, plus the 1.08 eV that HSE06 adds in 2 of the cells.\nIn r²SCAN the highest filled state lies 95% on O, with 31% in the two unmelted outer layers. In r²SCAN the lowest empty state lies 57% on Mo, 38% on O, with 1% in the two unmelted outer layers. A state's shares are as our DFT code divides it among the atoms, and another division would give other shares.\nEnergy to take in a cation from Ga₂O₃ (space group 12, relaxed in r²SCAN in VASP) and MoO₃ (space group 52, relaxed in r²SCAN in VASP): +0.08 ± 0.03 eV. It includes what the fast quench leaves in the glass.\nr²SCAN's root mean square force on the melted atoms was 0.19 eV/Å before it relaxed them. The largest force left in a cell has a median of 0.10 eV/Å, and is at most 2.24.", "run_times": ["melt and quench of 2 cells with the learned potential PET-MAD, 64 runs (170 atoms): 2,516 to 6,238 s each on 4 vCPUs (AMD EPYC, Intel Xeon).", "r²SCAN relaxation in our DFT code, 128 runs (170 atoms): 104 to 777 s each on 16 vCPUs (AMD EPYC, Intel Xeon).", "HSE06 single point in our DFT code, 2 runs (170 atoms): 717 to 875 s each on 16 vCPUs (AMD EPYC, Intel Xeon)."]}